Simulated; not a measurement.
{"formula": "Ta4AlC3", "space_group": "P6_3/mmc", "property": "relaxed structure and ground state", "method": {"name": "PBE0", "program": "dft", "in_general": "The crystal is relaxed with density functional theory in a plane-wave PAW code, using PBE0, a hybrid functional with a quarter of exact exchange, with spin. DFT starts from a learned potential's guess (PET-MAD or PET-OMat) where that lies near the starting structure, and from the starting structure too where the guess goes far. A few collinear magnetic orders are tried wherever a moment survives, and the relaxation keeps the starting symmetry unless such an order lowers it. All this is at 0 K, for perfectly ordered crystals, without zero-point energy, spin–orbit coupling, a Hubbard U or long-range dispersion forces. Here r²SCAN relaxes each crystal first and searches its magnetic orders. PBE0 then relaxes it again on a coarser k-mesh, and its energy is corrected to the usual mesh by the change that r²SCAN shows between the two. In HSE06, where we tested it, that leaves an error of about 2 meV per atom in an insulator, and up to 20 in a metal. Where both functionals give a crystal no moments and a gap of over 0.15 eV, and r²SCAN shows that the coarser mesh displaces its structure, that is corrected in the same way.", "caveats": ["Two forms have this group. This is α, of the Ti₄AlN₃ type, and β is calculated apart."]}, "notes": ["PBE0 began from r²SCAN's result, and ran on a coarser k-mesh. Its energy is corrected to the usual mesh by the change that r²SCAN shows between the two, which in a metal leaves it uncertain by 5 to 20 meV per atom."], "structure": {"cell": {"a": 3.12, "c": 24.09}, "sites": [["Ta", "4e", 0, 0, 0.1571], ["Ta", "4f", "1/3", "2/3", 0.0553], ["Al", "2c", "1/3", "2/3", 0.25], ["C", "2a", 0, 0, 0], ["C", "4f", "1/3", "2/3", 0.6077]], "relaxed_in": "PBE0", "starting_structure": "a measured one from the Crystallography Open Database", "before_relaxation": {"space_group": "P6_3/mmc", "cell": {"a": 3.112, "c": 24.111}, "sites": [["Ta", "4e", 0, 0, 0.158], ["Ta", "4f", "1/3", "2/3", 0.0548], ["Al", "2c", "1/3", "2/3", 0.25], ["C", "2a", 0, 0, 0], ["C", "4f", "1/3", "2/3", 0.6079]]}}, "values": {"volume_Å3_per_atom": 12.69, "density_g_per_cm3": 12.87, "formation_energy_eV_per_atom": -0.718, "band_gap_eV": 0.0, "magnetic_order": "none"}, "measured": ["Measured at an unlisted temperature: a = 3.112 Å and c = 24.111 Å (Etzkorn et al., Inorganic Chemistry, 2007; COD 4307746). The relaxed volume is 0.4% larger. In the measured cell, the relaxed fractional coordinates put every atom within 0.03 Å of its measured place."], "notes_on_the_results": {"notes": ["Relaxed Ta₄AlC₃: space group P6_3/mmc, 16 atoms in the primitive cell, 12.69 Å³ per atom, 12.87 g/cm³", "Neighbours: Ta1 has 3 C at 2.16 Å, 3 Al at 2.87 Å and 9 Ta (3 at 3.04 and 6 at 3.12 Å). Ta2 has 6 C (3 at 2.20 and 3 at 2.24 Å) and 12 Ta (3 at 3.04, 6 at 3.12 and 3 at 3.22 Å) [TaC₆ octahedron]. Al has 6 Ta at 2.87 Å and 6 Al at 3.12 Å [anticuboctahedron]. C1 has 6 Ta at 2.24 Å. C2 has 6 Ta (3 at 2.16 and 3 at 2.20 Å).", "Formation energy: −0.718 eV per atom, from bcc Ta (space group Im-3m), fcc Al (space group Fm-3m) and graphite (space group P6_3/mmc).", "Magnetism: no moments. No lower state with moments came from a search in r²SCAN, or from a start with high spins in PBE0.", "r²SCAN had relaxed the crystal to 12.78 Å³ per atom.", "Band gap (PBE0): none, so it is a metal."]}, "run_times": {"this_calculation": ["r²SCAN single point, 7 runs (16 atoms): from 3 s (64 k-points) to 54 s (242 k-points, spin-polarised, light settings) on 4 vCPUs, summing to 2.8 min.", "r²SCAN relaxation (16 atoms, 288 k-points, 6 steps): 35 s on 16 vCPUs (AMD EPYC).", "PBE0 single point, 3 runs (16 atoms, 64 k-points): from 29 s to 89 s (spin-polarised) on 16 vCPUs (AMD EPYC), summing to 3.2 min.", "PBE0 relaxation (16 atoms, 64 k-points, 6 steps): 1.8 min on 16 vCPUs (AMD EPYC).", "Together these used 1.7 vCPU-hours."]}}